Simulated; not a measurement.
{"formula": "Ti8C3N", "space_group": "P6_3mc", "property": "electric field gradients and quadrupole couplings", "method": {"name": "r²SCAN", "program": "dft", "known_error": "In our tests on 74 crystals, 83 quadrupole couplings of various elements lay typically 10% from the measured ones, and within 25% four times in five, though small ones can be far off."}, "notes": ["The gradients are for atoms at rest. Vzz is the tensor's principal value of largest size. A coupling is the size of eQVzz/h, for the isotope's tabulated quadrupole moment Q (Stone, IAEA, INDC(NDS)-0833, 2021). A site's number counts its element's sites in the structure's order."], "caution": "Some of these results are doubtful; see the notes after them.", "values": {"sites": {"Ti1": {"Vzz_1e21_V_per_m2": -0.66, "asymmetry": 0.0, "isotope": "49Ti", "quadrupole_coupling_size_MHz": 3.95, "highest_NQR_line_MHz": 0.847}, "Ti2": {"Vzz_1e21_V_per_m2": 0.2, "asymmetry": 0.0, "isotope": "49Ti", "quadrupole_coupling_size_MHz": 1.17, "highest_NQR_line_MHz": 0.251}, "Ti3": {"Vzz_1e21_V_per_m2": 5.62, "asymmetry": 0.79, "isotope": "49Ti", "quadrupole_coupling_size_MHz": 33.6, "highest_NQR_line_MHz": 6.71}, "Ti4": {"Vzz_1e21_V_per_m2": 1.6, "asymmetry": 0.59, "isotope": "49Ti", "quadrupole_coupling_size_MHz": 9.55, "highest_NQR_line_MHz": 1.97}, "C": {"Vzz_1e21_V_per_m2": -0.73, "asymmetry": 0.58}, "N": {"Vzz_1e21_V_per_m2": -0.59, "asymmetry": 0.0, "Vzz_axis": "along c", "isotope": "14N", "quadrupole_coupling_size_MHz": 0.29, "highest_NQR_line_MHz": 0.218}}}, "structure": {"cell": {"a": 6.042, "c": 9.842}, "sites": [["Ti", "2a", 0, 0, 0], ["Ti", "2b", "1/3", "2/3", 0.2294], ["Ti", "6c", 0.1645, 0.8355, 0.7381], ["Ti", "6c", 0.4916, 0.5084, 0.9867], ["C", "6c", 0.1669, 0.8331, 0.1133], ["N", "2b", "1/3", "2/3", 0.8579]], "relaxed_in": "r²SCAN", "starting_structure": "a calculated one from the Alexandria database"}, "ground_state": {"method": "r²SCAN", "program": "dft", "energy_above_hull_meV_per_atom": 39, "magnetic_order": "none"}, "notes_on_the_results": {"notes": ["By Löwdin's projections, N's p orbital along the axis of Vzz holds 1.44 electrons, and the two across it 1.42 each on average. These counts move charge from anions to cations, so they compare only between sites with like neighbours, and to about 0.03 electron. In our tests an imbalance of under 0.2 electron followed the gradient poorly.", "At Ti1, Ti2, Ti3, Ti4 and C, a coarser mesh of k-points may change the gradient by up to a quarter, or by 0.04 × 10²¹ V/m² where it is small."]}, "run_times": {"this_property": ["r²SCAN single point with electric field gradients, 2 runs (24 atoms): 14 s (320 k-points) and 25 s (847 k-points) on 16 vCPUs (AMD EPYC).", "r²SCAN single point (24 atoms, 320 k-points): 22 s on 16 vCPUs (AMD EPYC).", "Together these used 16 vCPU-minutes."]}}